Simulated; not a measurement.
{"formula": "Ca8Sb5S", "space_group": "I-4", "property": "Mössbauer parameters", "of": {"nucleus": "121Sb"}, "method": {"name": "r²SCAN+rVV10", "program": "dft", "known_error": "In our tests its isomer shifts missed 16 measured ones by 0.5 mm/s on average, and its quadrupole couplings missed 83 measured ones of various elements, three of them Sb's, by 10% in the median."}, "notes": ["The parameters are for atoms at rest. Velocities are for the γ ray of 37.13 keV. The coupling is eQVzz, for the ground level's tabulated quadrupole moment Q of −543 mb (Stone, IAEA, INDC(NDS)-0833, 2021). A site's number counts its element's sites in the structure's order.", "The isomer shift is against InSb, from the density at the nucleus by a straight line that is fitted to the measured shifts of 16 sites. In our tests that line put InSb itself at +0.47 mm/s, and not at zero. How well it ranks similar crystals hasn't been tested.", "Spin–orbit coupling is left out, which can move the gradients at and beside Sb. In our tests it moved some heavy elements' by next to nothing, and Bi's in Bi₂Se₃ by over half."], "values": {"sites": {"Sb1": {"isomer_shift_mm_per_s": 1.12, "quadrupole_coupling_mm_per_s": -0.74, "Vzz_1e21_V_per_m2": 1.69, "asymmetry": 0, "Vzz_axis": "along c"}, "Sb2": {"isomer_shift_mm_per_s": 1.29, "quadrupole_coupling_mm_per_s": -3.58, "Vzz_1e21_V_per_m2": 8.16, "asymmetry": 0.53, "Vzz_axis": "at 82° to its shortest bond (to Ca)"}}, "mean_isomer_shift_mm_per_s": 1.26}, "structure": {"cell": {"a": 9.254, "c": 9.437}, "sites": [["Ca", "8g", 0.0659, 0.1919, 0.2962], ["Ca", "8g", 0.0782, 0.3242, 0.9428], ["Sb", "2a", 0, 0, 0], ["Sb", "8g", 0.1266, 0.2516, 0.6205], ["S", "2c", 0, 0.5, 0.25]], "relaxed_in": "r²SCAN+rVV10", "starting_structure": "a guess, made by putting other elements into a known structure and scaling its cell"}, "ground_state": {"method": "r²SCAN+rVV10", "program": "dft", "energy_above_hull_meV_per_atom": 52, "magnetic_order": "none"}, "notes_on_the_results": {"notes": ["By Löwdin's projections, Sb1's valence shell holds 1.58 s and 4.16 p electrons, of which the p orbital along the axis of Vzz holds 1.39 electrons, and the two across it 1.38 each on average; Sb2's valence shell holds 1.57 s and 4.19 p electrons, of which the p orbital along the axis of Vzz holds 1.36 electrons, and the two across it 1.42 each on average. These counts move charge from anions to cations, so they compare only between sites with like neighbours, and to about 0.03 electron. In our tests an imbalance of under 0.2 electron followed the gradient poorly. In a few test crystals an s electron was worth about −19 mm/s of shift, and a p electron +1.", "The remaining notes are on the crystal's structure and ground state.", "The ground state's Fermi level lies about 0.5 eV below a gap of about 1.4 eV, with 1 hole between them for every 14 atoms."]}, "run_times": {"this_property": ["r²SCAN+rVV10 single point with electric field gradients, 2 runs (14 atoms): 16 s (6×6×6 k-mesh) and 24 s (500 k-points) on 16 vCPUs (AMD EPYC).", "r²SCAN+rVV10 single point (14 atoms, 6×6×6 k-mesh): 20 s on 16 vCPUs (AMD EPYC).", "Together these used 16 vCPU-minutes."]}}